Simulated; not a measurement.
{"formula": "La2RhPd3Si4", "space_group": "P-4m2", "property": "plasma frequency and Fermi velocity", "method": {"name": "r²SCAN", "program": "The DFT code and BoltzTraP2 26.3.1", "known_error": "In our tests on 28 metals, its plasma frequencies missed the measured ones by 13% in the median and were mostly too high, most of all in the magnets Fe and FeSn, at 1.7 and 2.6 times the measured."}, "notes": ["BoltzTraP2 interpolated the bands from 720 irreducible k-points. The sums over the Fermi surface are at 300 K, without spin–orbit coupling. The plasma frequency is Drude's, unscreened. All electrons are taken to have one mean free path λ, which isn't calculated. Correlations that make electrons heavier are left out."], "values": {"plasma_frequency_eV": 3.82, "rms_fermi_velocity_1e5_m_per_s": 4.39, "resistivity_times_mean_free_path_1e-16_ohm_m2": 15.4, "lowest_plasma_frequency_eV": 1.75, "highest_plasma_frequency_eV": 4.51, "resistivity_times_mean_free_path_along_best_axis_1e-16_ohm_m2": 11.1, "resistivity_times_mean_free_path_along_worst_axis_1e-16_ohm_m2": 70.5}, "structure": {"cell": {"a": 4.243, "c": 10.066}, "sites": [["La", "2g", 0, 0.5, 0.2566], ["Rh", "1a", 0, 0, 0], ["Pd", "1b", 0.5, 0.5, 0], ["Pd", "2g", 0, 0.5, 0.6238], ["Si", "1c", 0.5, 0.5, 0.5], ["Si", "1d", 0, 0, 0.5], ["Si", "2g", 0, 0.5, 0.8754]], "relaxed_in": "r²SCAN", "starting_structure": "a calculated one from the Alexandria database"}, "ground_state": {"method": "r²SCAN", "program": "dft", "energy_above_hull_meV_per_atom": 39, "magnetic_order": "none"}, "notes_on_the_results": {"notes": ["The plasma frequency is 4.51 eV in the ab plane and 1.75 along c, with a root mean square of 3.82. On their own k-mesh, these sums have 0.53 states per eV and atom at the Fermi level.", "The resistivity times λ is 11.1 × 10⁻¹⁶ Ω m² in the ab plane and 70.5 along c, with a harmonic mean of 15.4."]}, "run_times": {"this_property": ["r²SCAN single point with band energies (10 atoms, 256 k-points, bands at 50 k-points): 34 s on 4 vCPUs (Intel Xeon).", "r²SCAN single point with band energies, 6 runs (10 atoms, 256 k-points): from 14 s (bands at 126 k-points) to 30 s (bands at 720 k-points) on 16 vCPUs (AMD EPYC), summing to 2.3 min.", "BoltzTraP2, band interpolation and Boltzmann transport, 4 runs (10 atoms, 7 bands): from 3 s (50 irreducible k-points) to 6 s (720 irreducible k-points) on 4 vCPUs (AMD EPYC), summing to 16 s.", "Together these used 40 vCPU-minutes."]}}